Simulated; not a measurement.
{"formula": "Ti2Ta5", "space_group": "I4/mmm", "property": "relaxed structure and formation energy", "method": {"name": "r²SCAN", "program": "dft", "known_error": "On alloys and other crystals with few anions or none in our tests, it missed measured formation enthalpies by 0.05 eV per atom and volumes by 1.5% on average. Its competing phases and elements may have used any of our builds. Put on one zero, their energies agreed within 0.13 meV per atom in nine of ten, but about one magnetic run in fifty ended in another state."}, "notes": ["A learned potential took the relaxation's first steps, and DFT finished it. No distortion of lower symmetry was looked for, except any that an order of spins or orbitals brings, so the crystal may be unstable against one.", "The values with spin–orbit coupling rest on a further run, with no atom moved and the spins started along c. All the others leave it out.", "The hull is built from a list of measured and predicted phases of these elements, in the same method. Most of those were relaxed by a learned potential and then loosely by DFT, which in a few left the potential's cell as it was.", "In our tests the cohesive energies of 22 transition metals missed by 0.4 eV per atom on average, and a compound carries its elements' errors in proportion.", "The states at the Fermi level are averaged over about 0.1 eV.", "A label such as Ta1 counts that element's sites, in the structure's order.", "The formation energy is relative to ω-Ti (lower in r²SCAN than its usual form) and bcc Ta.", "Our list of phases has no other structure of this formula, so none was compared.", "r²SCAN can give a metal moments that are too large, or that the real one lacks, and can choose the wrong order."], "caution": "Some of these results are doubtful; see the notes after them.", "values": {"formation_energy_eV_per_atom": 0.044, "energy_above_hull_meV_per_atom": 51, "cohesive_energy_eV_per_atom": 6.98, "band_gap_eV": 0.0, "states_at_fermi_level_per_eV_per_atom": 1.3, "unenhanced_sommerfeld_coefficient_mJ_per_K2_per_mol_of_atoms": 3.07, "density_g_per_cm3": 13.24, "volume_Å3_per_atom": 17.92, "magnetic_order": "antiferromagnetic", "kind_of_order_is_decided_in_this_method": true, "net_moment_μB_per_formula_unit": 0.0, "formation_energy_with_spin_orbit_eV_per_atom": 0.04, "band_gap_with_spin_orbit_eV": 0.0, "states_at_fermi_level_with_spin_orbit_per_eV_per_atom": 1.33, "dimensions_of_bonding": 3, "is_polar": false, "nearest_neighbours_Å": {"Ta–Ta": 2.84, "Ti–Ta": 2.85}, "neighbours": {"Ti": "6 Ta (4 at 2.85, 1 at 3.24 and 1 at 3.29 Å) and 8 Ti (4 at 2.87 and 4 at 3.31 Å)", "Ta1": "14 Ta (8 at 2.87, 2 at 3.28 and 4 at 3.31 Å)", "Ta2": "9 Ta (4 at 2.84, 1 at 3.28 and 4 at 3.31 Å) and 5 Ti (4 at 2.85 and 1 at 3.29 Å)", "Ta3": "13 Ta (4 at 2.84, 4 at 2.87 and 5 at 3.31 Å) and 1 Ti at 3.24 Å"}, "lowest_mixture_of_other_formulas": [{"formula": "Ta", "space_group": "P-42_1m", "share_of_atoms": 0.714, "formation_energy_eV_per_atom": -0.01, "lies_below_the_elements_reference": true, "structure_is_from": "the Materials Project"}, {"formula": "Ti", "share_of_atoms": 0.286}], "energy_above_that_mixture_meV_per_atom": 51}, "structure": {"cell": {"a": 3.307, "c": 22.938}, "sites": [["Ti", "4e", 0, 0, 0.2865], ["Ta", "2a", 0, 0, 0], ["Ta", "4e", 0, 0, 0.1428], ["Ta", "4e", 0, 0, 0.4277]], "relaxed_in": "r²SCAN", "before_relaxation": {"source": "a calculated one from the Alexandria database", "space_group": "I4/mmm", "cell": {"a": 3.298, "c": 23.122}, "sites": [["Ti", "4e", 0, 0, 0.2871], ["Ta", "2a", 0, 0, 0], ["Ta", "4e", 0, 0, 0.144], ["Ta", "4e", 0, 0, 0.4269]]}}, "notes_on_the_results": {"notes": ["The relaxed crystal is itself among the listed phases, one from Alexandria.", "In its magnetic order, a distortion strains the crystal by up to 0.5%, which is averaged out in the structure that is given."]}, "run_times": {"relaxation_and_ground_state": ["The learned potential PET-MAD, first guess at the structure, which DFT may not use (7 atoms): 15 s on 4 vCPUs (AMD EPYC).", "r²SCAN single point, 13 runs: from 4 s (7 atoms, 256 k-points, light settings) to 80 s (14 atoms, 432 k-points, spin-polarised) on 4 vCPUs, summing to 6.9 min.", "r²SCAN relaxation, 3 runs (spin-polarised): from 35 s (7 atoms, 675 k-points, 4 steps) to 55 s (14 atoms, 144 k-points, 5 steps) on 4 vCPUs, summing to 2.3 min.", "r²SCAN relaxation (14 atoms, 432 k-points, spin-polarised, 4 steps): 29 s on 16 vCPUs (AMD EPYC).", "r²SCAN single point, 3 runs (spin-polarised, light settings): from 31 s (14 atoms, 128 k-points) to 2.4 min (28 atoms, 64 k-points) on 4 vCPUs, summing to 3.7 min.", "r²SCAN single point with band energies (14 atoms, 432 k-points, bands at 152 k-points, spin-polarised): 94 s on 4 vCPUs (Intel Xeon 6975P-C).", "r²SCAN single point with density of states (14 atoms, 100 k-points, 800-point k-mesh for the density of states, spin-polarised): 2.5 min on 4 vCPUs (Intel Xeon Platinum 8488C).", "r²SCAN+SOC single point with density of states (14 atoms, 100 k-points, 800-point k-mesh for the density of states): 80 s on 16 vCPUs (AMD EPYC).", "Together these used 98 vCPU-minutes."]}}